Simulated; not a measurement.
{"formula": "Nb2C", "space_group": "Pnma", "property": "relaxed structure and ground state", "method": {"name": "PBE0", "program": "dft", "in_general": "The crystal is relaxed with density functional theory in a plane-wave PAW code, using PBE0, a hybrid functional with a quarter of exact exchange, with spin. DFT starts from a learned potential's guess (PET-MAD or PET-OMat) where that lies near the starting structure, and from the starting structure too where the guess goes far. A few collinear magnetic orders are tried wherever a moment survives, and the relaxation keeps the starting symmetry unless such an order lowers it. All this is at 0 K, for perfectly ordered crystals, without zero-point energy, spin–orbit coupling, a Hubbard U or long-range dispersion forces. Here r²SCAN relaxes each crystal first and searches its magnetic orders. PBE0 then relaxes it again on a coarser k-mesh, and its energy is corrected to the usual mesh by the change that r²SCAN shows between the two. In HSE06, where we tested it, that leaves an error of about 2 meV per atom in an insulator, and up to 20 in a metal. Where both functionals give a crystal no moments and a gap of over 0.15 eV, and r²SCAN shows that the coarser mesh displaces its structure, that is corrected in the same way.", "caveats": ["This is the form with its C ordered in Pnma. Other orderings have been reported."]}, "notes": ["PBE0 began from r²SCAN's result, and ran on a coarser k-mesh. Its energy is corrected to the usual mesh by the change that r²SCAN shows between the two, which in a metal leaves it uncertain by 5 to 20 meV per atom."], "structure": {"cell": {"a": 10.912, "b": 3.067, "c": 4.963}, "sites": [["Nb", "4c", 0.0465, 0.25, 0.2444], ["Nb", "4c", 0.2032, 0.25, 0.7338], ["C", "4c", 0.3758, 0.25, 0.4892]], "relaxed_in": "PBE0", "starting_structure": "a calculated one from the Materials Project", "before_relaxation": {"space_group": "Pnma", "cell": {"a": 11.036, "b": 3.106, "c": 4.992}, "sites": [["Nb", "4c", 0.0463, 0.25, 0.2464], ["Nb", "4c", 0.203, 0.25, 0.7335], ["C", "4c", 0.3755, 0.25, 0.4896]]}}, "values": {"volume_Å3_per_atom": 13.84, "density_g_per_cm3": 7.91, "formation_energy_eV_per_atom": -0.692, "band_gap_eV": 0.0, "magnetic_order": "none"}, "notes_on_the_results": {"notes": ["Relaxed Nb₂C: space group Pnma, 12 atoms in the primitive cell, 13.84 Å³ per atom, 7.91 g/cm³", "Neighbours: Nb1 has 3 C (2 at 2.16 and 1 at 2.19 Å) and 12 Nb at 2.97 to 3.13 Å. Nb2 has 3 C (2 at 2.17 and 1 at 2.24 Å) and 12 Nb at 2.97 to 3.13 Å. C has 6 Nb at 2.16 to 2.24 Å [CNb₆ octahedron].", "Formation energy: −0.692 eV per atom, from bcc Nb (space group Im-3m) and graphite (space group P6_3/mmc).", "Magnetism: no moments. No lower state with moments came from a search in r²SCAN, or from a start with high spins in PBE0.", "r²SCAN had relaxed the crystal to 14.07 Å³ per atom.", "Band gap (PBE0): none, so it is a metal."]}, "run_times": {"this_calculation": ["r²SCAN single point, 6 runs (12 atoms): from 9 s (216 k-points, light settings) to 18 s (480 k-points) on 4 vCPUs, summing to 78 s.", "r²SCAN single point (12 atoms, 560 k-points): 8 s on 16 vCPUs (AMD EPYC).", "r²SCAN relaxation (12 atoms, 240 k-points, 5 steps): 8 s on 16 vCPUs (AMD EPYC).", "PBE0 single point, 3 runs (12 atoms, 80 k-points): from 1.8 min to 3.0 min (spin-polarised) on 16 vCPUs (AMD EPYC), summing to 7.4 min.", "PBE0 relaxation (12 atoms, 80 k-points, 7 steps): 14 min on 16 vCPUs (Intel Xeon).", "Together these used 5.9 vCPU-hours."]}}